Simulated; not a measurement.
{"formula": "Cd0.743Mg0.257Te", "space_group": "F-43m", "property": "random alloy", "of": {"alloy": "Cd1-xMgxTe", "x": 0.257}, "method": {"name": "r²SCAN+rVV10 on a special quasirandom cell of 70 atoms, at 0 K and without the entropy of mixing; the gap is HSE06's without spin–orbit coupling, self-consistent on one k-point, plus what a dense mesh adds in the end members, and with degenerate band edges averaged", "program": "The DFT code, and icet 4.0 for the arrangement", "known_error": "In our tests on 14 alloys of tetrahedral semiconductors, the gap (with spin–orbit coupling, where that was calculated) was on average 0.2 eV narrower than the measured one (mostly at low temperature); outside the nitrides the bowing was on average 0.1 eV off, and usually too small; and six alloys' interaction parameters lay on average 0.03 eV from those fitted to phase diagrams, usually above."}, "notes": ["The gap with spin–orbit coupling is HSE06's, less the 0.26 eV that the coupling takes from the end members' gaps in r²SCAN+rVV10, in proportion.", "The distances are means over each shared site's 4 nearest atoms.", "The formation energy is relative to hcp Cd, hcp Mg and trigonal Te."], "structure": {"cell": {"a": 6.497}, "sites": [[{"Cd": 0.743, "Mg": 0.257}, "4a", 0, 0, 0], ["Te", "4c", 0.25, 0.25, 0.25]], "relaxed_in": "r²SCAN+rVV10", "starting_structure": "one between the relaxed CdTe and MgTe, both begun in the structure of CdTe, which is a measured one from the Crystallography Open Database"}, "values": {"band_gap_eV": 1.98, "band_gap_with_spin_orbit_eV": 1.72, "gap_type": "direct", "valence_top_at": "Γ", "conduction_bottom_at": "Γ", "bowing_at_this_x_eV": 0.22, "end_members_gaps_in_this_structure_eV": {"CdTe": 1.57, "MgTe": 3.33}, "mixing_energy_meV_per_atom": 1.7, "interaction_parameter_eV_per_shared_site": 0.018, "formation_energy_eV_per_atom": -0.647, "density_g_per_cm3": 5.26, "volume_Å3_per_atom": 34.28, "volume_above_vegards_law_percent": -0.1, "mean_nearest_neighbour_distances_Å": {"Cd–Te": 2.82, "Mg–Te": 2.79}}, "ground_state": {"method": "r²SCAN+rVV10", "program": "dft", "energy_above_hull_meV_per_atom": 2}, "notes_on_the_results": {"notes": ["The structure is the supercell's average, in CdTe's symmetry, and the atoms lie up to 0.05 Å from its sites. A learned potential took the relaxation's first steps, and DFT finished it."]}, "run_times": {"this_property": ["r²SCAN+rVV10 single point, 7 runs (2 atoms): from 3 s (5×5×5 k-mesh) to 12 s (280 k-points) on 4 vCPUs, summing to 43 s.", "r²SCAN+rVV10 relaxation, 2 runs (2 atoms, 5×5×5 k-mesh): 5 s (5 steps) and 6 s (4 steps) on 4 vCPUs.", "r²SCAN+rVV10 relaxation (70 atoms, 2×2×2 k-mesh, 4 steps): 2.2 min on 16 vCPUs (AMD EPYC).", "r²SCAN+rVV10 single point with band energies, 6 runs (2 atoms): from 2 s (5×5×5 k-mesh, bands at 2 k-points) to 7 s (35 k-points, bands at 2 k-points) on 4 vCPUs, summing to 29 s.", "r²SCAN+rVV10 single point with band energies (70 atoms, 1 k-point, bands at 1 k-point): 22 s on 16 vCPUs (AMD EPYC).", "r²SCAN+rVV10+SOC single point with band energies, 4 runs (2 atoms): from 4 s (5×5×5 k-mesh, with a search for the band edges over many further k-points) to 10 s (35 k-points, bands at 2 k-points) on 4 vCPUs, summing to 29 s.", "The learned potential PET-MAD, first guess at the structure, which DFT may not use (2 atoms): 10 s on 4 vCPUs (AMD EPYC).", "The learned potential PET-MAD, relaxations of the shaken end members, with the choice of their supercell (70 atoms): 47 s on 4 vCPUs (AMD EPYC).", "HSE06 single point with band energies, 4 runs (2 atoms, bands at 2 k-points): from 7 s (4×4×4 k-mesh) to 13 s (6×6×6 k-mesh) on 16 vCPUs (AMD EPYC), summing to 39 s.", "icet and the learned potential PET-MAD, search for a special quasirandom structure, and its relaxation to start DFT from (70 atoms): 33 s on 4 vCPUs (AMD EPYC).", "HSE06 single point with unfolded bands (70 atoms, 1 k-point, bands at 1 k-point): 20 min on 32 vCPUs (Intel Xeon).", "Together these used 12 vCPU-hours.", "Of these, the runs added for a random alloy's supercell (methods run: r²SCAN+rVV10, a learned potential, HSE06, r²SCAN+rVV10+SOC) used 12 vCPU-hours.", "A calculation may also rest on runs that weren't added for it.", "Its runs, timed or not, include those on its pure end members."]}}